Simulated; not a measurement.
{"material": "TiC", "structure_type": "rock salt", "space_group": "Fm-3m (225)", "method": "Plane-wave PAW DFT, on a perfect, fully ordered crystal. r²SCAN, PBEsol and RPBE each relaxed it at 0 K within its space group, and searched its primitive cell for a lower electronic or magnetic state. Each keeps its own lattice. The main method is r²SCAN, whose lattice and moments any further method takes, with no such search. Spin–orbit coupling is left out unless it's named. The linearised Boltzmann equation was solved with harmonic phonons and their couplings from density-functional perturbation theory. It leaves out thermal expansion, anharmonicity, defects, and scattering by other electrons or by spins. A mean resistivity is that of the mean conductivity. A mean free path is the Fermi surface's ρλ over the resistivity, unless it's weighted by the current.", "lab_check": "This method missed its lab check. At room temperature the main method differed from the measured phonon-limited resistivities of 10 compounds by a factor of 1.6 on average (7 too low). Studies of one compound can differ by 70%. It differed from 16 less certain values, most of which include defects' resistance, by a factor of 1.9 on average (15 too low).", "conventional_cell_by_method": {"r²SCAN": {"a_A": 4.3276}, "PBEsol": {"a_A": 4.2931}, "RPBE": {"a_A": 4.3593}}, "primitive_cell_in_r²SCAN": {"vectors_A": [[0.0, 2.1638, 2.1638], [2.1638, 0.0, 2.1638], [2.1638, 2.1638, 0.0]], "fractional_sites": [["Ti", 0.0, 0.0, 0.0], ["C", 0.5, 0.5, 0.5]]}, "by_method": {"r²SCAN": {"resistivity_uohm_cm": {"295 K": 11.5, "373 K": 17.1, "673 K": 37.3}, "at_295_K": {"mean_free_path_nm": 20.3, "current_weighted_mean_free_path_nm": 23.5}, "on_the_0_K_Fermi_surface": {"electron_phonon_coupling": 0.207, "transport_coupling": 0.223, "log_mean_phonon_meV": 49.5, "squared_plasma_energy_eV2": 14.6}}, "PBEsol": {"resistivity_uohm_cm": {"295 K": 12.1, "373 K": 18.1, "673 K": 39.2}, "at_295_K": {"mean_free_path_nm": 19.3, "current_weighted_mean_free_path_nm": 22.6}, "on_the_0_K_Fermi_surface": {"electron_phonon_coupling": 0.199, "transport_coupling": 0.217, "log_mean_phonon_meV": 50.0, "squared_plasma_energy_eV2": 12.9}}, "RPBE": {"resistivity_uohm_cm": {"295 K": 13.7, "373 K": 20.0, "673 K": 42.7}, "at_295_K": {"mean_free_path_nm": 17.2, "current_weighted_mean_free_path_nm": 19.8}, "on_the_0_K_Fermi_surface": {"electron_phonon_coupling": 0.21, "transport_coupling": 0.227, "log_mean_phonon_meV": 46.9, "squared_plasma_energy_eV2": 12.9}}}, "mean_resistivity_at_295_K": {"range_across_methods_as_percent_of_their_mean": 18.0, "over_copper's_in_the_same_functional": {"r²SCAN": 6.9, "PBEsol": 7.47, "RPBE": 7.32}}, "convergence_in_r²SCAN_at_295_K": {"meshes": {"electrons": [24, 24, 24], "phonons": [6, 6, 6], "scattering": [24, 24, 24]}, "compared_with": {"electrons": [36, 36, 36], "phonons": [9, 9, 9], "scattering": [34, 34, 34]}, "largest_change_of_the_resistivity_along_an_axis_percent": 0.1}, "run_times": ["r²SCAN relaxation of the crystal, with a search for lower electronic states, in the DFT code (2 atoms): 16 s on 16 vCPUs (AMD EPYC).", "PBEsol relaxation of the crystal, with a search for lower electronic states, in the DFT code (2 atoms): 9 s on 32 vCPUs (AMD EPYC).", "RPBE relaxation of the crystal, with a search for lower electronic states, in the DFT code (2 atoms): 9 s on 32 vCPUs (AMD EPYC).", "r²SCAN phonons and phonon-limited resistivity, in the DFT code, 3 runs (2 atoms): 123 to 683 s each on 32 vCPUs (AMD EPYC).", "PBEsol phonons and phonon-limited resistivity, in the DFT code, 2 runs (2 atoms): 147 to 275 s each on 32 vCPUs (AMD EPYC, Intel Xeon).", "RPBE phonons and phonon-limited resistivity, in the DFT code, 2 runs (2 atoms): 119 to 203 s each on 32 vCPUs (AMD EPYC)."]}